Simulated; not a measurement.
{"formula": "La4Ge2Sb", "space_group": "I-42d", "property": "relaxed structure and formation energy", "method": {"name": "r²SCAN", "program": "dft", "known_error": "On alloys and other crystals with few anions or none in our tests, it missed measured formation enthalpies by 0.05 eV per atom and volumes by 1.5% on average. Its competing phases and elements may have used any of our builds. Put on one zero, their energies agreed within 0.13 meV per atom in nine of ten, but about one magnetic run in fifty ended in another state."}, "notes": ["A learned potential took the relaxation's first steps, and DFT finished it. No distortion of lower symmetry was looked for, except any that an order of spins or orbitals brings, so the crystal may be unstable against one.", "The values with spin–orbit coupling rest on a further run, with no atom moved and the spins started along c. All the others leave it out.", "The hull is built from a list of measured and predicted phases of these elements, in the same method. Most of those were relaxed by a learned potential and then loosely by DFT, which in a few left the potential's cell as it was.", "The states at the Fermi level are averaged over about 0.1 eV.", "The formation energy is relative to double hcp La, diamond Ge and rhombohedral Sb.", "Our list of phases has no other structure of this formula, so none was compared."], "caution": "Some of these results are doubtful; see the notes after them.", "values": {"formation_energy_eV_per_atom": -1.088, "energy_above_hull_meV_per_atom": 8, "cohesive_energy_eV_per_atom": 4.81, "band_gap_eV": 0.0, "states_at_fermi_level_per_eV_per_atom": 0.84, "unenhanced_sommerfeld_coefficient_mJ_per_K2_per_mol_of_atoms": 1.99, "density_g_per_cm3": 6.35, "volume_Å3_per_atom": 30.74, "magnetic_order": "ferromagnetic", "kind_of_order_is_decided_in_this_method": false, "net_moment_μB_per_formula_unit": 0.56, "formation_energy_with_spin_orbit_eV_per_atom": -1.09, "band_gap_with_spin_orbit_eV": 0.0, "states_at_fermi_level_with_spin_orbit_per_eV_per_atom": 0.83, "dimensions_of_bonding": 3, "is_polar": false, "nearest_neighbours_Å": {"La–Ge": 3.06, "La–Sb": 3.22}, "neighbours": {"La": "4 Ge at 3.06 to 3.48 Å, 2 Sb at 3.22 and 3.48 Å and 3 La (1 at 3.60, 1 at 3.66 and 1 at 3.86 Å)", "Ge": "8 La at 3.06 to 3.48 Å", "Sb": "8 La (4 at 3.22 and 4 at 3.48 Å)"}, "lowest_mixture_of_other_formulas": [{"formula": "La4Ge3", "space_group": "I-43d", "share_of_atoms": 0.667, "formation_energy_eV_per_atom": -0.974, "structure_is_by_analogy": true}, {"formula": "LaSb", "space_group": "Fm-3m", "share_of_atoms": 0.191, "formation_energy_eV_per_atom": -1.534, "structure_is_from": "the Materials Project"}, {"formula": "La2Sb", "space_group": "I4/mmm", "share_of_atoms": 0.143, "formation_energy_eV_per_atom": -1.083, "structure_is_from": "the Materials Project"}], "energy_above_that_mixture_meV_per_atom": 8}, "structure": {"cell": {"a": 9.552, "c": 9.432}, "sites": [["La", "16e", 0.0675, 0.1762, 0.3155], ["Ge", "8d", 0.3704, 0.25, 0.125], ["Sb", "4a", 0, 0, 0]], "relaxed_in": "r²SCAN", "before_relaxation": {"source": "a calculated one from the Alexandria database", "space_group": "I-42d", "cell": {"a": 9.523, "c": 9.43}, "sites": [["La", "16e", 0.0691, 0.1758, 0.3139], ["Ge", "8d", 0.3712, 0.25, 0.125], ["Sb", "4a", 0, 0, 0]]}}, "notes_on_the_results": {"notes": ["The relaxed crystal is itself among the listed phases, one from Alexandria.", "The magnetic order is undecided, since the lowest states are too close to rank with confidence. DFT often gives a metal weak moments that the real one lacks, so this one's may not be real."]}, "run_times": {"relaxation_and_ground_state": ["The learned potential PET-MAD, first guess at the structure, which DFT may not use (14 atoms): 13 s on 4 vCPUs (AMD EPYC).", "r²SCAN single point, 3 runs (14 atoms): from 23 s (5×5×5 k-mesh, light settings) to 59 s (6×6×6 k-mesh) on 4 vCPUs (AMD EPYC), summing to 2.2 min.", "r²SCAN single point, 7 runs (14 atoms, spin-polarised): from 20 s to 77 s (both of those: 5×5×5 k-mesh, light settings) on 16 vCPUs, summing to 4.0 min.", "r²SCAN relaxation (14 atoms, 5×5×5 k-mesh, spin-polarised, 5 steps): 69 s on 16 vCPUs (AMD EPYC).", "r²SCAN single point with band energies, 2 runs (14 atoms, 6×6×6 k-mesh, spin-polarised): 42 s (bands at 3 k-points) and 71 s (bands at 59 k-points) on 16 vCPUs (AMD EPYC).", "r²SCAN single point with density of states (14 atoms, 45 k-points, 360-point k-mesh for the density of states, spin-polarised): 80 s on 16 vCPUs (AMD EPYC).", "r²SCAN+SOC single point with density of states (14 atoms, 45 k-points, 360-point k-mesh for the density of states): 1.9 min on 16 vCPUs (AMD EPYC).", "Together these used 2.9 vCPU-hours."]}}